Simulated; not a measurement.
{"formula": "LaInF6", "space_group": "Fm-3m", "property": "surface energy and band edges", "of": {"face": "(2 1 0)", "termination": "F, with F at 1.04 Å, F at 1.97 Å, LaInF2 at 2.09 Å and F at 3.01 Å beneath it as cut"}, "method": {"name": "r²SCAN on a slab, with HSE06 for the band edges that are marked so", "program": "dft", "known_error": "In our tests on ten faces, ionisation energies were on average 0.4 eV off in HSE06 and 0.8 in r²SCAN, and up to 1.1 and 1.7 too low (MgO), and seven faces' affinities 0.3 and 0.4 eV off on average, and up to 0.9 and 1.2; the surface energy is untested."}, "notes": ["The band edges are the crystal's own, and leave out the face's states in the gap.", "The cut isn't flat, but goes round some atoms.", "The cut breaks 6.9 In–F (2.08 Å) bonds per nm², for the two new faces together.", "The slab is bare and stoichiometric. A learned potential (PET-OMat) chose its cut and starting positions, from which r²SCAN relaxed it, with its middle held. A reconstruction may have been missed.", "The remaining notes are on the crystal's structure and ground state.", "The gap of a halide in r²SCAN is typically 25 to 35% too narrow, by our tests."], "caution": "Some of these results are doubtful; see the notes after them.", "values": {"surface_energy_J_per_m2": 0.68, "ionisation_energy_eV": 10.78, "electron_affinity_eV": 3.86, "ionisation_energy_hse06_eV": 11.82, "electron_affinity_hse06_eV": 3.67, "gap_at_face_eV": 4.24, "filled_surface_states_above_valence_top_eV": 2.0, "empty_surface_states_below_conduction_bottom_eV": 0.69, "tensile_surface_stress_averaged_over_directions_N_per_m": 1.0, "outer_atoms_move_out_from_slab_middle_A": {"F": 0.07}}, "structure": {"cell": {"a": 8.814}, "sites": [["La", "4a", 0, 0, 0], ["In", "4b", 0.5, 0.5, 0.5], ["F", "24e", 0.2644, 0, 0]], "relaxed_in": "r²SCAN", "starting_structure": "a calculated one from the Alexandria database", "slab": {"atoms": 72, "thickness_A": 17.7, "surface_cell": {"a": 8.81, "b": 10.79, "gamma": 114.1}}}, "ground_state": {"method": "r²SCAN", "program": "dft", "energy_above_hull_meV_per_atom": 93, "magnetic_order": "none"}, "notes_on_the_results": {"notes": ["Relaxing forms new In–F bonds of 2.09 Å in place of severed ones.", "It moves F atoms by up to 2.4 Å, so the values are of a face that has rearranged, and may no longer end as it was cut.", "The gap is wider than any in our tests, so the band edges may be off by more than in those.", "Another cut of this face gives 0.76 J/m²."]}, "run_times": {"this_property": ["The learned potential PET-OMat, first guess at the structure, which DFT may not use (8 atoms): 7 s on 4 vCPUs (Intel Xeon).", "The learned potential PET-OMat, screening and relaxations of candidate slabs, 3 runs (at most 128 atoms): from 98 s (1 face) to 11 min (7 faces) on 16 vCPUs, summing to 16 min.", "r²SCAN relaxation in a fixed cell, 9 runs (cell with vacuum): from 8 s (24 atoms, 9 k-points, 6 steps) to 46 s (72 atoms, 4 k-points, 8 steps) on 16 vCPUs, summing to 3.5 min.", "r²SCAN single point, 9 runs: from 7 s (8 atoms, 96 k-points) to 36 s (40 atoms, 16 k-points, cell with vacuum) on 4 vCPUs, summing to 2.8 min.", "r²SCAN single point, 7 runs (cell with vacuum): from 8 s (48 atoms, 4 k-points) to 36 s (48 atoms, 9 k-points) on 16 vCPUs, summing to 2.4 min.", "r²SCAN single point with band energies, 4 runs (cell with vacuum): from 19 s (40 atoms, 16 k-points, bands at 10 k-points) to 1.9 min (72 atoms, 9 k-points, bands at 15 k-points) on 16 vCPUs, summing to 4.0 min.", "r²SCAN single point with band energies, 2 runs (8 atoms, bands at 1 k-point): 4 s (3×3×3 k-mesh) and 4 s (4×4×4 k-mesh) on 4 vCPUs (Intel Xeon).", "HSE06 single point with band energies (8 atoms, 3×3×3 k-mesh, bands at 1 k-point): 7 s on 16 vCPUs (AMD EPYC).", "HSE06 single point, 4 runs (4 k-points, cell with vacuum): from 12 s (24 atoms) to 3.0 min (48 atoms) on 16 vCPUs, summing to 4.7 min.", "Together these used 8.3 vCPU-hours.", "These runs were for 5 cuts of its faces together."]}}